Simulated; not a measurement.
{"formula": "BeS", "space_group": "F-43m", "property": "relaxed structure and ground state", "method": {"name": "OFR2", "program": "VASP 6.6.1", "in_general": "The crystal is relaxed with density functional theory in VASP, a plane-wave PAW code, using OFR2, a meta-GGA functional that takes the density's Laplacian in place of the orbitals' kinetic energy, with spin. DFT starts from a learned potential's guess (PET-MAD or PET-OMat) where that lies near the starting structure, and from the starting structure too where the guess goes far. A few collinear magnetic orders are tried wherever a moment survives, and the relaxation keeps the starting symmetry unless such an order lowers it. All this is at 0 K, for perfectly ordered crystals, without zero-point energy, spin–orbit coupling, a Hubbard U or long-range dispersion forces. VASP gives the energies, forces and stresses, and our own optimiser moves the atoms and the cell, with the stress corrected for the finite cutoff. In our tests 14 of 17 magnets with up to four atoms gave a result, for 4 to 38 core-hours each, and most larger ones hadn't after three hours on 16 CPUs. Its stress missed its energy's slope by enough to move the volumes of elemental H, Mn and Fe by 4 to 5%, and its forces on Zr were noisy by up to 0.08 eV/Å. Two elements that it doesn't take here converged in it to energies that seem too low by over 0.1 eV per atom, and a compound could do the same.", "caveats": ["In our tests this functional took one or more elements, which it isn't run on, to energies that seem too low by over 0.1 eV per atom. A compound could do the same."]}, "structure": {"cell": {"a": 4.864}, "sites": [["Be", "4a", 0, 0, 0], ["S", "4c", 0.25, 0.25, 0.25]], "relaxed_in": "OFR2", "starting_structure": "a measured one from the Crystallography Open Database", "before_relaxation": {"space_group": "F-43m", "cell": {"a": 4.85}, "sites": [["Be", "4a", 0, 0, 0], ["S", "4c", 0.25, 0.25, 0.25]]}}, "values": {"volume_Å3_per_atom": 14.38, "density_g_per_cm3": 2.37, "formation_energy_eV_per_atom": -1.127, "band_gap_eV": 3.26, "least_direct_gap_eV": 5.81, "magnetic_order": "none"}, "measured": ["Measured at an unlisted temperature: a = 4.850 Å (Wyckoff, Crystal Structures, volume 1, 1963; COD 9008836). That cell is probably in the old kX units, and so may be 0.2% too short. The relaxed volume is 0.9% larger."], "notes_on_the_results": {"notes": ["Relaxed BeS: space group F-43m, 2 atoms in the primitive cell, 14.38 Å³ per atom, 2.37 g/cm³", "Neighbours: Be has 4 S at 2.11 Å [BeS₄ tetrahedron]. S has 4 Be at 2.11 Å. The shortest Be–Be distance is 3.44 Å.", "Formation energy: −1.127 eV per atom, from hcp Be (space group P6_3/mmc) and orthorhombic S₈ (space group Fddd).", "Magnetism: no moments survive from a start with parallel spins.", "Band gap (OFR2): 3.26 eV, indirect, from Γ to X. The least direct gap is 5.81 eV, at a point near k = (0.09, 0.04, 0). Here k is in the reciprocal axes of the conventional cell."]}, "run_times": {"this_calculation": ["VASP, OFR2 single point, 2 runs (2 atoms): 9 s (6×6×6 k-mesh, spin-polarised, light settings) and 10 s (9×9×9 k-mesh) on 4 vCPUs (AMD EPYC).", "The learned potential PET-OMat, finite-difference Hessian to precondition DFT's relaxation (2 atoms): 7 s on 4 vCPUs (Intel Xeon).", "VASP, OFR2 relaxation (2 atoms, 6×6×6 k-mesh, 3 steps): 16 s on 4 vCPUs (AMD EPYC).", "VASP, OFR2 single point with band energies (2 atoms, 7×7×7 k-mesh, bands at 137 k-points): 40 s on 4 vCPUs (AMD EPYC).", "Together these used 5.5 vCPU-minutes."]}}